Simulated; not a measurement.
{"material": "amorphous Si₅₀Al₃₇Ca₁₃ oxide", "family": "silicate glasses and oxynitrides", "design": {"base": "Si", "second": "Al", "second_percent": 37, "third": "Ca", "third_percent": 13, "fourth": null, "fourth_percent": 0, "nitrogen": 0}, "nominal_atomic_percent": {"Al": 13.78, "Ca": 4.84, "O": 62.76, "Si": 18.62}, "method": "One cell of this glass, which learned potentials quenched from the melt and DFT then relaxed. One cell's values scatter about the glass's. Springs kept the hot anions from pairing. So fast a quench leaves more disorder than a real glass has, and the composition may really crystallise or unmix. VASP then calculated the cells in r²SCAN+rVV10 at one k-point, without spin. A cell counts as relaxed if no force is over 0.15 eV/Å. A learned potential proposes how the ions follow a strain or a field, and directions in which it slides are pinned. That can leave one cell's modulus a fifth too high. The moduli are Voigt's averages, an upper bound. Neighbours are counted within 1.32 times the cation's usual distance to its three nearest anions, and their means are over the cations. The mean bond length averages each kind of bond's median. The formation energy is from the elements' crystals and molecules, whose runs had their own cutoff and k-meshes, with no correction. The electrons' responses are plain r²SCAN's. The spectrum is of independent electrons on a finer mesh, with the empty bands raised by HSE06's shift. Tauc's line is fitted where α is 30,000 to 200,000 per cm, and no gap is given where it ends well below the cells' lowest transitions. The index is at 633 nm, from ε∞ in a finite field, with that spectrum's dispersion.", "check_against_measurements": {"summary": "Against measurements on dense films and bulk glasses of oxides and oxynitrides, this method's mean error, and its root-mean-square error in a change, were: density 1% low and 5% (45 cases); Young's modulus 18% low and 21% (29 cases); index 1% high and 3% (34 cases); dielectric constant κ 3% low and 37% (76 cases); Tauc gap 13% low and 23% (31 cases, and 1 with no value). Over amorphous materials of all sorts, they were 1% high and 2% for 50 bond lengths, and 1% high and 13% for 53 coordination numbers. No formation energy or thermal conductivity was compared.", "properties": {"density": {"bar": "met", "least_change_taken_as_resolved": "12%"}, "Young's modulus": {"bar": "missed, with an error in a change of 21% (23% among films), against a bar of 11% and 64% for predicting no change", "least_change_taken_as_resolved": "26%"}, "refractive index": {"bar": "missed, with an error in a change of 4.1% among films, against a bar of 3.5% and 19% for predicting no change", "least_change_taken_as_resolved": "7%"}, "dielectric constant κ": {"bar": "missed, with an error in a change of 37% (45% among films), against a bar of 15% and 90% for predicting no change", "least_change_taken_as_resolved": "45%"}, "Tauc gap": {"bar": "missed, with an error in a change of 23%, against a bar of 9% and 39% for predicting no change", "least_change_taken_as_resolved": "26%"}, "mean bond length": {"bar": "missed, with an error in a change of 2.7% among films, against a bar of 2% and 22% for predicting no change", "least_change_taken_as_resolved": "4%"}, "mean coordination number": {"bar": "missed, with an error in a change of 13% (15% among films), against a bar of 10% and 69% for predicting no change", "least_change_taken_as_resolved": "17%"}}}, "atoms_in_the_cell": {"Al": 14, "Ca": 5, "O": 64, "Si": 19}, "density_g_per_cm3": 2.568, "youngs_modulus_gpa": 70.49, "mean_coordination": 4.368, "mean_bond_length_angstrom": 1.828, "formation_energy_ev_per_atom": -3.118, "bulk_modulus_gpa": 46.539, "shear_modulus_gpa": 28.251, "failures": [], "structure_from_the_learned_potential": {"cubic_cell_side_angstrom": 11.163, "positions_angstrom": {"Al": [[8.568, 3.107, 3.471], [10.502, 7.25, 10.927], [3.017, 10.352, 8.212], [0.344, 9.108, 8.998], [9.371, 4.436, 9.905], [2.69, 3.607, 0.216], [10.136, 1.319, 5.172], [6.783, 2.707, 10.826], [6.048, 6.34, 5.543], [2.534, 8.217, 10.745], [7.894, 5.427, 0.829], [7.853, 8.217, 1.462], [9.917, 1.375, 1.245], [2.031, 6.61, 4.641]], "Ca": [[7.09, 0.112, 1.991], [7.847, 3.401, 6.549], [1.929, 2.362, 5.775], [2.335, 0.404, 0.282], [8.757, 9.744, 6.935]], "O": [[5.655, 8.603, 9.996], [11.076, 1.158, 9.208], [5.833, 8.076, 5.801], [10.937, 10.142, 7.67], [9.253, 8.55, 0.277], [10.21, 2.631, 0.101], [8.45, 6.718, 2.204], [10.842, 7.582, 9.287], [3.364, 7.341, 5.69], [4.706, 3.487, 3.06], [6.279, 9.065, 1.379], [4.826, 0.702, 2.854], [6.225, 2.159, 1.283], [3.41, 1.074, 5.042], [11.036, 9.974, 3.28], [2.36, 5.092, 5.601], [8.661, 4.906, 8.325], [11.115, 10.009, 10.481], [9.329, 2.823, 5.019], [9.621, 7.106, 6.952], [8.649, 10.297, 9.375], [3.698, 4.295, 10.171], [9.204, 11.005, 4.874], [5.39, 2.225, 9.877], [3.736, 0.161, 9.457], [9.041, 11.129, 0.65], [7.518, 5.802, 6.301], [5.546, 6.009, 9.265], [0.393, 0.769, 1.602], [4.174, 9.701, 4.421], [8.411, 9.441, 2.76], [5.588, 11.012, 11.149], [9.617, 5.752, 11.093], [8.824, 1.648, 2.568], [8.395, 0.88, 7.387], [7.034, 3.641, 4.134], [0.618, 7.309, 5.325], [9.672, 5.965, 4.511], [1.114, 7.441, 0.506], [6.297, 0.066, 8.64], [3.492, 2.264, 1.13], [3.955, 9.532, 7.057], [1.622, 2.456, 10.584], [6.543, 4.8, 1.737], [7.797, 4.124, 10.752], [5.697, 5.925, 3.918], [7.946, 1.665, 9.983], [3.474, 6.849, 10.54], [1.827, 4.849, 1.097], [1.933, 0.407, 7.576], [10.865, 3.838, 9.192], [2.303, 6.715, 2.95], [4.952, 5.274, 6.423], [9.23, 4.361, 2.44], [11.037, 6.299, 2.304], [7.185, 6.937, 0.054], [9.492, 8.555, 4.959], [7.608, 7.399, 8.565], [2.105, 9.144, 9.234], [3.611, 9.351, 0.438], [11.048, 1.542, 6.639], [0.47, 1.242, 4.187], [2.367, 10.945, 2.923], [3.102, 5.906, 8.12]], "Si": [[10.215, 7.175, 5.442], [0.111, 2.553, 10.04], [0.339, 0.527, 7.785], [5.989, 4.527, 3.203], [7.864, 0.548, 8.857], [1.396, 6.25, 1.708], [3.472, 5.794, 6.568], [4.378, 8.754, 5.746], [8.346, 6.294, 7.595], [3.948, 5.717, 9.538], [4.801, 2.203, 2.075], [6.488, 7.22, 9.774], [9.529, 9.765, 3.861], [3.698, 0.033, 3.908], [9.533, 10.047, 10.759], [9.632, 5.833, 2.901], [5.233, 9.413, 0.19], [5.237, 0.652, 9.725], [0.782, 0.153, 3.041]]}}, "structure_relaxed_by_dft": {"cubic_cell_side_angstrom": 11.136, "positions_angstrom": {"Al": [[8.526, 3.099, 3.461], [10.481, 7.228, 10.907], [3.007, 10.317, 8.2], [0.343, 9.052, 8.953], [9.357, 4.423, 9.896], [2.683, 3.578, 0.193], [10.083, 1.307, 5.164], [6.783, 2.701, 10.796], [6.045, 6.346, 5.536], [2.523, 8.187, 10.726], [7.884, 5.414, 0.84], [7.833, 8.195, 1.457], [9.886, 1.383, 1.24], [2.058, 6.608, 4.626]], "Ca": [[7.075, 0.106, 1.999], [7.792, 3.418, 6.514], [1.912, 2.355, 5.781], [2.315, 0.387, 0.278], [8.68, 9.676, 6.9]], "O": [[5.648, 8.599, 9.968], [11.001, 1.145, 9.183], [5.863, 8.085, 5.799], [10.876, 10.087, 7.642], [9.239, 8.53, 0.279], [10.176, 2.645, 0.099], [8.443, 6.711, 2.218], [10.821, 7.531, 9.265], [3.384, 7.347, 5.676], [4.677, 3.489, 3.046], [6.257, 9.037, 1.386], [4.822, 0.712, 2.853], [6.229, 2.164, 1.285], [3.393, 1.075, 5.041], [11.016, 9.927, 3.258], [2.37, 5.104, 5.601], [8.64, 4.894, 8.317], [11.099, 9.97, 10.437], [9.284, 2.816, 5.006], [9.62, 7.093, 6.938], [8.614, 10.262, 9.348], [3.676, 4.274, 10.115], [9.176, 10.956, 4.86], [5.374, 2.231, 9.869], [3.719, 0.159, 9.441], [9.017, 11.116, 0.632], [7.517, 5.806, 6.28], [5.539, 6.0, 9.254], [0.386, 0.765, 1.587], [4.183, 9.69, 4.408], [8.384, 9.421, 2.739], [5.573, 10.992, 11.135], [9.599, 5.735, 11.088], [8.8, 1.636, 2.573], [8.373, 0.842, 7.33], [7.003, 3.661, 4.119], [0.643, 7.311, 5.303], [9.68, 5.912, 4.514], [1.11, 7.412, 0.51], [6.271, 0.074, 8.615], [3.484, 2.248, 1.115], [3.974, 9.526, 7.05], [1.615, 2.426, 10.538], [6.498, 4.833, 1.727], [7.78, 4.121, 10.735], [5.643, 5.933, 3.923], [7.939, 1.681, 9.918], [3.487, 6.826, 10.568], [1.825, 4.809, 1.091], [1.899, 0.377, 7.573], [10.853, 3.841, 9.164], [2.331, 6.698, 2.934], [4.962, 5.296, 6.446], [9.175, 4.348, 2.416], [11.033, 6.248, 2.316], [7.183, 6.93, 0.061], [9.462, 8.501, 4.919], [7.6, 7.397, 8.54], [2.106, 9.09, 9.203], [3.59, 9.33, 0.443], [11.005, 1.528, 6.621], [0.45, 1.229, 4.181], [2.364, 10.92, 2.913], [3.094, 5.96, 8.121]], "Si": [[10.214, 7.147, 5.425], [0.102, 2.541, 10.004], [0.302, 0.501, 7.765], [5.947, 4.545, 3.191], [7.845, 0.544, 8.81], [1.412, 6.218, 1.704], [3.476, 5.813, 6.571], [4.398, 8.752, 5.735], [8.346, 6.284, 7.583], [3.942, 5.715, 9.528], [4.793, 2.203, 2.063], [6.484, 7.213, 9.755], [9.506, 9.725, 3.84], [3.691, 0.04, 3.9], [9.513, 10.024, 10.724], [9.617, 5.808, 2.901], [5.21, 9.392, 0.199], [5.217, 0.657, 9.709], [0.775, 0.147, 3.03]]}}, "run_times": ["melt and quench on the learned potential PET-MAD-S 1.6 (with VASP's single points, to correct its pressure), 6 runs (102 atoms): 2,976 to 5,882 s each on 4 vCPUs (AMD EPYC, Intel Xeon).", "r²SCAN+rVV10 relaxation in VASP, 6 runs (102 atoms): 381 to 590 s each on 16 vCPUs (AMD EPYC).", "r²SCAN response to a field in VASP, 4 runs (102 atoms): 789 to 1,670 s each on 16 vCPUs (AMD EPYC, Intel Xeon).", "r²SCAN+rVV10 force constants in VASP, 4 runs (102 atoms): 416 to 805 s each on 16 vCPUs (AMD EPYC, Intel Xeon).", "r²SCAN+rVV10 elastic constants in VASP, 6 runs (102 atoms): 667 to 1,109 s each on 16 vCPUs (AMD EPYC, Intel Xeon).", "HSE06 levels in VASP, 4 runs (102 atoms): 122 to 230 s each on 16 vCPUs (AMD EPYC, Intel Xeon).", "r²SCAN optical spectrum in VASP, 4 runs (102 atoms): 314 to 631 s each on 16 vCPUs (AMD EPYC, Intel Xeon).", "r²SCAN response to a field in VASP (again, by damped steps, as the Born charges had missed their sum rule) (102 atoms): 2,057 s on 16 vCPUs (AMD EPYC)."]}